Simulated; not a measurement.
{"title": "The residual resistivity of Al3Sc (L12) with Si on sites of Al, 12.0 for each 100 of all its sites, which is 16% of its Al sites", "composition, at.%": {"Sc": 25.0, "Al": 63.0, "Si": 12.0}, "the perfect crystal": "Al3Sc (L12), Pm-3m (221)", "series": ["The residual resistivity of Al3Sc (L12) with Si on sites of Al", "The residual resistivity of Al3Sc (L12) with defects, about 12 for each 100 of all the crystal's sites", "The residual resistivity of aluminides with Si on sites of Al, about 12 for each 100 of all the crystal's sites"], "method": "The Kubo–Greenwood formula, summed by our own script on the levels and velocities of plane-wave PAW DFT in VASP 6.6.1, in r²SCAN, PBEsol and LDA, all on structures that PBEsol relaxed at 400 eV on 2×2×2 k-points. Each method has one self-consistent run on each cell, on 8 other inequivalent k-points, at 400 eV, with a Gaussian smearing of 0.1 eV and the PBE PAW datasets Al, Si and Sc_sv. The runs have no spin, and no moments were tried. A periodic cell conducts perfectly by itself, so each one's conductivity, as a mean over directions, was summed with an added scattering rate η of 0.1 to 0.5 eV (a Lorentzian's half width), and fitted to 1/(ρ + aη) + cη. The result is the cells' mean ρ, and the extrapolation is our own. The atoms are at rest, so it leaves out phonons, as well as grain boundaries, surfaces, spin–orbit coupling and localisation beyond the cell.", "structures found by": "Three supercells of different shapes each had 52 Sc and 156 Al sites. In each, 25 random Al atoms were replaced by Si. Each cell was shaken and relaxed on the learned potential PET-MAD, and PBEsol then relaxed its atoms and its cell. The disorder is frozen in, and wasn't annealed. We didn't calculate whether the crystal would hold so much, or would hold it in this form, so a real film may instead have other defects, clusters or a second phase.", "our tests": "We compared about 680 of our results with about 3 defects for each 100 sites, in PBEsol, with the dilute limit by another method and program, which they needn't match exactly. In hosts with ample carriers, about 530 defects with no spin gave a median of 0.99 times that limit, with four fifths between 0.78 and 1.22 times, and all between 0.3 and 2.5. Another 70 weak scatterers, whose limit is under 5 µΩ·cm, gave 0.8 to 2.3 times, and 34 that were run with spin 0.2 to 1.9. In semimetals and other hosts with few carriers, 46 gave 0.1 to 3.3 times. That leaves out the cases that we call unresolved and ten whose guests lay in another place, and no larger amount was compared. The functionals share these errors, so their spread is no bound on them.", "lab check": "This method narrowly passed its lab check on crystals. r²SCAN (or PBEsol, for three with moments) was off by a factor of 1.32 on average, where our limit for passing is 1.35, against the measured residual resistivities of 21 crystals with 2 to 26% of vacancies or solutes. It gave 0.6 to 1.3 times the measured value, but 3.5 times for one nitride whose perfect crystal is unstable. It put in the right order all ten pairs that differ only in amount, and whose measured values differ by over 20%. None had interstitials or exchanged atoms, and none was of NiAl, TiN, Ru, Mo, Rh or Ir.", "results": {"r²SCAN": {"the residual resistivity, in µΩ·cm": 20.0, "the same from each cell alone, µΩ·cm": [20.3, 20.7, 19.0], "the same from η of 0.2 to 0.6 eV, µΩ·cm": 22.7, "the same for the perfect crystal, which should give zero, µΩ·cm": 0.2, "states at the Fermi level, per eV and atom": 0.33, "the perfect crystal's states there": 0.29}, "PBEsol": {"the residual resistivity, in µΩ·cm": 20.2, "the same from each cell alone, µΩ·cm": [19.9, 21.2, 19.4], "the same from η of 0.2 to 0.6 eV, µΩ·cm": 23.2, "the same for the perfect crystal, which should give zero, µΩ·cm": 0.3, "states at the Fermi level, per eV and atom": 0.35, "the perfect crystal's states there": 0.31}, "LDA": {"the residual resistivity, in µΩ·cm": 20.5, "the same from each cell alone, µΩ·cm": [20.1, 21.7, 19.7], "the same from η of 0.2 to 0.6 eV, µΩ·cm": 23.5, "the same for the perfect crystal, which should give zero, µΩ·cm": 0.3, "states at the Fermi level, per eV and atom": 0.35, "the perfect crystal's states there": 0.31}}, "the methods' range, as % of their mean": 2, "the resistivity over the number of defects for each 100 of all the sites, µΩ·cm": {"r²SCAN": 1.7, "PBEsol": 1.7, "LDA": 1.7}, "each element's rough share of the states at the Fermi level within the atoms' spheres, in r²SCAN, %": {"Sc": 61, "Al": 29, "Si": 10}, "the relaxed cells, in PBEsol": {"density, g/cm³": 3.17, "the perfect crystal's density, g/cm³": 3.09, "swelling over the perfect crystal with as many sites, % by volume (unsure by 0.5 points or more)": -2.3, "the largest principal strain of any cell against the perfect crystal, at equal volumes, % (unsure by up to 2 points)": 0.3, "rms move of the atoms from their sites, Å": 0.05, "shortest and typical distance from an atom of the first element to the nearest of the second, Å": {"Si–Si": [2.74, 2.97], "Si–Sc": [2.7, 2.78], "Si–Al": [2.77, 2.82], "Sc–Sc": [3.72, 3.95], "Sc–Al": [2.79, 2.83], "Al–Al": [2.78, 2.84]}}, "the first cell": {"vectors, Å": [[0.008, 8.09, -12.173], [0.003, 12.122, 8.107], [16.153, 0.008, -0.006]], "atoms, Å": [["Al", 16.15, 10.1, -10.17], ["Al", 2.02, 8.08, -10.16], ["Al", 2.02, 2.04, -0.01], ["Al", 16.14, 6.09, -2.05], ["Al", 2.0, 4.08, -2.05], ["Al", 2.01, 6.11, -4.06], ["Al", 0.02, 6.04, 2.04], ["Al", 2.01, 4.03, 2.05], ["Al", 16.14, 10.13, -6.09], ["Al", 2.01, 8.12, -6.09], ["Al", 2.01, 10.11, -8.11], ["Al", 2.02, 8.09, -2.03], ["Al", 16.15, 10.14, 2.0], ["Al", 2.04, 10.11, 0.0], ["Al", 0.01, 10.08, 6.09], ["Al", 2.01, 16.15, -6.09], ["Al", 2.02, 10.09, 4.05], ["Al", 16.15, 14.16, -6.09], ["Al", 2.01, 12.11, -6.08], ["Al", 2.0, 14.13, -8.11], ["Al", 2.07, 12.11, -2.04], ["Al", 2.04, 14.13, -4.06], ["Al", 0.01, 14.12, 2.02], ["Al", 2.03, 12.12, 2.02], ["Al", 2.04, 14.12, -0.01], ["Al", 0.01, 2.03, -2.04], ["Al", 2.02, 14.15, 4.04], ["Al", 16.15, 18.2, -2.03], ["Al", 2.04, 16.16, -2.06], ["Al", 2.03, 18.16, -4.06], ["Al", 0.01, 6.09, -6.07], ["Al", 4.05, 10.11, -10.16], ["Al", 6.07, 8.09, -10.14], ["Al", 6.04, 2.03, 0.0], ["Al", 6.07, 4.07, -2.04], ["Al", 6.07, 6.08, -4.06], ["Al", 4.0, 6.04, 2.05], ["Al", 6.05, 4.03, 2.02], ["Al", 6.06, 6.07, -0.01], ["Al", 6.08, 8.1, -6.1], ["Al", 6.09, 10.1, -8.12], ["Al", 4.05, 10.08, -2.02], ["Al", 6.06, 8.08, -2.05], ["Al", 6.09, 10.1, -4.07], ["Al", 4.04, 10.11, 2.02], ["Al", 6.05, 8.08, 2.02], ["Al", 6.04, 10.07, -0.01], ["Al", 4.04, 10.07, 6.08], ["Al", 6.05, 16.14, -6.11], ["Al", 6.06, 10.1, 4.05], ["Al", 4.03, 14.14, -6.1], ["Al", 6.06, 12.15, -6.1], ["Al", 6.04, 14.15, -8.12], ["Al", 4.07, 14.16, -2.03], ["Al", 4.04, 14.14, 2.03], ["Al", 6.05, 12.12, 2.03], ["Al", 6.04, 14.19, -0.01], ["Al", 4.03, 2.06, -2.03], ["Al", 6.06, 12.12, 6.08], ["Al", 6.05, 14.16, 4.05], ["Al", 4.05, 18.19, -2.06], ["Al", 6.07, 16.17, -2.03], ["Al", 6.08, 18.17, -4.07], ["Al", 4.02, 6.1, -6.07], ["Al", 6.05, 4.06, -6.09], ["Al", 6.06, 6.08, -8.12], ["Al", 8.09, 10.1, -10.14], ["Al", 10.12, 8.07, -10.18], ["Al", 10.12, 2.0, -0.01], ["Al", 8.08, 6.07, -2.04], ["Al", 10.11, 4.04, -2.02], ["Al", 10.11, 6.05, -4.06], ["Al", 8.09, 6.07, 2.03], ["Al", 10.11, 4.05, 2.03], ["Al", 10.12, 6.08, 0.0], ["Al", 8.09, 10.15, -6.08], ["Al", 10.11, 10.14, -8.11], ["Al", 8.07, 10.11, -2.05], ["Al", 10.11, 8.1, -2.02], ["Al", 10.09, 10.17, -4.07], ["Al", 8.07, 10.11, 2.03], ["Al", 10.1, 8.1, 2.04], ["Al", 10.07, 10.12, 0.0], ["Al", 8.08, 10.11, 6.07], ["Al", 10.07, 10.11, 4.06], ["Al", 10.11, 12.17, -6.09], ["Al", 10.16, 14.18, -8.11], ["Al", 8.05, 14.17, -2.01], ["Al", 10.07, 12.17, -2.02], ["Al", 8.07, 14.16, 1.99], ["Al", 10.09, 12.13, 2.01], ["Al", 10.09, 14.14, -0.02], ["Al", 8.08, 2.03, -2.01], ["Al", 10.1, 12.11, 6.07], ["Al", 8.09, 18.17, -2.08], ["Al", 10.1, 16.14, -2.08], ["Al", 10.09, 18.17, -4.1], ["Al", 8.1, 6.06, -6.08], ["Al", 10.11, 16.15, 2.0], ["Al", 12.14, 10.09, -10.16], ["Al", 14.14, 8.08, -10.14], ["Al", 14.14, 2.01, -0.01], ["Al", 12.13, 6.08, -2.03], ["Al", 14.14, 4.05, -2.05], ["Al", 14.14, 6.08, -4.07], ["Al", 12.14, 6.06, 2.03], ["Al", 14.14, 4.04, 2.0], ["Al", 14.15, 6.07, -0.01], ["Al", 12.12, 10.16, -6.06], ["Al", 14.13, 8.1, -6.08], ["Al", 12.11, 10.12, -2.03], ["Al", 14.12, 8.11, -2.03], ["Al", 14.1, 10.14, -4.05], ["Al", 14.15, 10.12, 0.0], ["Al", 14.14, 16.23, -6.09], ["Al", 12.11, 14.2, -6.12], ["Al", 14.14, 12.16, -6.05], ["Al", 14.15, 14.16, -8.12], ["Al", 14.11, 12.15, -2.03], ["Al", 14.14, 14.18, -4.05], ["Al", 12.13, 14.13, 2.01], ["Al", 14.16, 12.12, 2.0], ["Al", 14.16, 14.16, -0.02], ["Al", 12.12, 2.0, -2.04], ["Al", 14.16, 12.07, 6.07], ["Al", 14.15, 14.14, 4.04], ["Al", 12.13, 18.17, -2.05], ["Al", 14.15, 16.16, -2.02], ["Al", 12.11, 6.05, -6.09], ["Al", 14.15, 16.17, 2.0], ["Al", 14.14, 6.07, -8.12], ["Si", 1.97, 6.04, 0.0], ["Si", 16.13, 10.11, -1.99], ["Si", 2.04, 10.13, -4.09], ["Si", 2.01, 8.1, 2.07], ["Si", 16.15, 14.16, -2.03], ["Si", 2.02, 12.14, 6.08], ["Si", 2.02, 4.02, -6.05], ["Si", 2.02, 6.12, -8.15], ["Si", 4.08, 6.08, -2.09], ["Si", 4.06, 10.12, -6.11], ["Si", 6.05, 12.11, -2.01], ["Si", 6.03, 14.18, -4.05], ["Si", 10.1, 8.15, -6.06], ["Si", 10.16, 16.22, -6.15], ["Si", 8.08, 14.11, -6.17], ["Si", 10.11, 14.13, -4.03], ["Si", 10.12, 14.13, 4.04], ["Si", 10.12, 6.03, -8.18], ["Si", 14.14, 10.1, -8.12], ["Si", 12.05, 10.17, 1.97], ["Si", 14.2, 8.03, 1.97], ["Si", 12.06, 10.1, 6.06], ["Si", 14.22, 10.16, 4.06], ["Si", 12.15, 14.17, -2.0], ["Si", 14.18, 18.19, -4.01], ["Sc", 0.02, 12.08, 8.07], ["Sc", 0.05, 4.05, -4.1], ["Sc", 0.03, 4.07, -0.01], ["Sc", 16.16, 8.1, -8.11], ["Sc", 0.05, 8.19, -4.02], ["Sc", 0.06, 8.08, 0.03], ["Sc", 16.1, 8.13, 3.98], ["Sc", 16.11, 12.09, -8.12], ["Sc", 0.04, 12.08, -3.97], ["Sc", 0.01, 12.12, -0.08], ["Sc", 0.02, 12.08, 4.09], ["Sc", 16.12, 16.18, -4.02], ["Sc", 0.11, 16.17, 0.01], ["Sc", 4.0, 12.12, 8.06], ["Sc", 3.99, 4.1, -4.06], ["Sc", 3.99, 4.14, -0.05], ["Sc", 4.01, 8.09, -8.08], ["Sc", 4.0, 8.15, -4.08], ["Sc", 3.93, 7.98, -0.01], ["Sc", 4.0, 8.07, 4.02], ["Sc", 4.04, 12.09, -8.08], ["Sc", 4.09, 12.08, -4.06], ["Sc", 4.08, 12.12, -0.05], ["Sc", 4.0, 12.13, 4.1], ["Sc", 4.08, 16.12, -4.07], ["Sc", 3.94, 16.22, 0.04], ["Sc", 8.09, 20.2, -4.07], ["Sc", 8.13, 4.01, -4.06], ["Sc", 8.08, 4.05, 0.0], ["Sc", 8.19, 8.04, -8.08], ["Sc", 8.13, 8.1, -4.1], ["Sc", 8.08, 8.09, 0.0], ["Sc", 8.12, 8.04, 4.13], ["Sc", 8.09, 12.17, -8.09], ["Sc", 8.02, 12.27, -4.07], ["Sc", 8.03, 12.14, -0.05], ["Sc", 8.12, 12.17, 4.04], ["Sc", 8.15, 16.02, -4.19], ["Sc", 8.13, 16.2, -0.02], ["Sc", 12.17, 20.11, -4.12], ["Sc", 12.08, 4.01, -4.07], ["Sc", 12.12, 4.04, -0.01], ["Sc", 12.06, 8.09, -8.07], ["Sc", 12.08, 8.1, -4.1], ["Sc", 12.17, 8.15, 0.09], ["Sc", 12.24, 8.26, 3.99], ["Sc", 12.17, 12.11, -8.12], ["Sc", 12.08, 12.25, -4.01], ["Sc", 12.12, 12.13, 0.0], ["Sc", 12.15, 12.02, 4.04], ["Sc", 12.09, 16.18, -4.12], ["Sc", 12.09, 16.16, -0.06]]}, "run_times": ["relaxations with the learned potential PET-MAD, and not DFT, 4 runs (208 atoms): 25 to 47 s each on 4 vCPUs (AMD EPYC, Intel Xeon).", "PBEsol relaxation, in VASP, 4 runs (208 atoms): 578 to 2,367 s each on 32 vCPUs (AMD EPYC).", "r²SCAN single point with optical matrix elements, in VASP, 6 runs (208 atoms): 1,644 to 2,763 s each on 32 vCPUs (AMD EPYC).", "PBEsol single point with optical matrix elements, in VASP, 6 runs (208 atoms): 1,026 to 2,054 s each on 32 vCPUs (AMD EPYC, Intel Xeon).", "LDA single point with optical matrix elements, in VASP, 6 runs (208 atoms): 1,252 to 1,498 s each on 32 vCPUs (AMD EPYC, Intel Xeon)."]}